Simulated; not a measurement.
{"formula": "TiSnO4", "space_group": "I4_1md", "property": "point defect", "of": {"defect": "Al on Ti's site"}, "method": {"name": "DD-RSH-CAM supercell at one k-point, with the atoms held where r²SCAN left them after a search in PBEsol, and corrected for its size", "program": "VASP 6.6.1, with our DFT code for the band gap and the permittivities, and pydefect 0.10.1 for the correction", "known_error": "Four deep acceptors' levels were 0.4 to 1.2 eV deeper than measured."}, "notes": ["Charges from +1 to −1 were calculated, in a supercell of 96 atoms whose images lie 11.2 Å apart. There, at one mean-value k-point, away from Γ, VASP relaxed nine defect structures with PBEsol, and then, with r²SCAN, the best at each charge that the defect held. A relaxation stops, often at its first step in the second functional, once it is predicted to gain under 4 meV more in the first or 8 meV in the second, and that gain is counted. One that runs out of steps may have up to 50 meV left. The size correction (after Kumagai and Oba) uses a static permittivity of 26 to 137 by axis.", "VASP then ran DD-RSH-CAM on three of the defect's structures and on the perfect cell, with the atoms held. Those are the states that were stable in r²SCAN or might become so, and the hybrid hasn't tested any other charge. The valence-band top is the perfect cell's highest level, moved by r²SCAN's step from its k-point to the true top, and the gap of 4.5 eV is DD-RSH-CAM's by our DFT code. These values leave out spin–orbit coupling, which hardly changes the ground state's gap. DD-RSH-CAM's share of exact exchange falls from 100% at short range to 19% at long range, which is the inverse of the crystal's electronic permittivity, and is half way between at 0.3 Å. Where a band edge is made of d levels whose shell isn't full, DD-RSH-CAM's gap can be far too wide: by 1 to 3 eV in the monoxides from MnO to NiO (Liu et al., 2020, J. Phys.: Condens. Matter 32, 015502). In our tests it is 0.7 eV too wide in TiO₂, whose shell is empty, and in LiCoO₂, whose cobalt has no moment, it is 6.5 eV where HSE06 gives 4.2.", "This Al has no valence electron left to give once the defect's charge is −1, so at +1 the further holes are on the host's atoms. Only the nearest neighbours are listed, so longer bonds may be left out.", "The remaining notes are on the crystal's structure and ground state.", "The gap in r²SCAN is typically 20 to 30% too narrow, by our tests."], "caution": "Some of these results are doubtful; see the notes after them.", "structure": {"cell": {"a": 6.618, "c": 6.177}, "sites": [["Ti", "4a", 0, 0, 0], ["Sn", "4a", 0, 0, 0.4978], ["O", "8b", 0, 0.1932, 0.7589], ["O", "8b", 0, 0.1965, 0.2363]], "relaxed_in": "r²SCAN", "starting_structure": "a calculated one from the Alexandria database"}, "values": {"host_band_gap_eV": 4.55, "stable_charges": [1, 0, -1], "further_charges_may_be_stable": true, "transition_levels": [{"charges": "+1/0", "above_valence_band_eV": 0.46, "below_conduction_band_eV": 4.09}, {"charges": "0/-1", "above_valence_band_eV": 1.33, "below_conduction_band_eV": 3.22}]}, "ground_state": {"method": "r²SCAN", "program": "our DFT code", "energy_above_hull_meV_per_atom": 49, "magnetic_order": "none"}, "notes_on_the_results": {"notes": ["As the Fermi level rises through the gap, the defect's charge goes from +1 to 0, then −1. (+1/0) lies 0.46 eV above the valence-band top and 4.09 eV below the conduction-band bottom. (0/−1) lies 1.33 eV above the valence-band top and 3.22 eV below the conduction-band bottom.", "Counting from the valence-band top, the study from r²SCAN's energies, in HSE06's gap of 3.4 eV, has (0/−1) at 0.55 eV. That puts (0/−1) 2.88 eV below HSE06's conduction-band bottom. That study's energy at a charge of 0 isn't plain r²SCAN's, whose self-interaction tends to spread a carrier. The trapped hole's energy is taken from its orbital, as calculated in the same structure without that carrier.", "At a charge of −1, it has 6 O at 1.91 to 1.98 Å, where Ti had 6 O at 1.95 to 2.01 Å. At a charge of 0, with one unpaired electron and 80% of the atoms' spin on one O, it has 6 O at 1.86 to 1.97 Å, where Ti had 6 O at 1.95 to 2.01 Å. At a charge of +1, it has 6 O at 1.80 to 1.99 Å, where Ti had 6 O at 1.95 to 2.01 Å, and lies 0.3 Å off the site.", "At a charge of +1, DD-RSH-CAM leaves a force of 1.3 eV/Å, net of any in the perfect cell, on an atom, so that state might gain up to some tenths of an eV by relaxing. With self-interaction taken out, the study in r²SCAN traps a hole 0.55 eV from the valence-band top, at a charge of 0. Methods can differ by half an eV or more on such a carrier, even on one structure.", "No starting structure put a second hole into the first one's distortion, so a state with two may lie lower than any here, which would deepen its level or add one.", "In the study in r²SCAN, the last hole at a charge of +1 is bound hardly more deeply, if at all, than one that traps itself in the perfect crystal, which gains 0.21 eV with its self-interaction avoided. So it may belong or pass to the host, and that charge may not be stable.", "The remaining notes are on the crystal's structure and ground state.", "Another structure of this formula, one from the Materials Project in space group Cmmm, lies 24 meV per atom below the crystal."]}, "run_times": {"this_property": ["Our DFT code, r²SCAN DFPT permittivity and Born charges with their ground state (12 atoms, 5×5×5 k-mesh, further k-points of its own for the field's response): 9 s on 16 vCPUs (AMD EPYC).", "Our DFT code, RPA@r²SCAN dielectric matrix at one q-point with its ground state (12 atoms, 4 k-points, 1,214 empty bands, 150 eV screening cutoff): 29 s on 16 vCPUs (AMD EPYC).", "Our DFT code, DD-RSH-CAM single point (12 atoms, 4×4×4 k-mesh): 24 s on 16 vCPUs (AMD EPYC).", "Our DFT code, r²SCAN single point (12 atoms, 4×4×4 k-mesh): 8 s on 4 vCPUs (AMD EPYC).", "Our DFT code, HSE06 single point (12 atoms, 4×4×4 k-mesh): 14 s on 16 vCPUs (AMD EPYC).", "Our DFT code, r²SCAN single point with band energies (12 atoms, 5×5×5 k-mesh, bands at 4 k-points): 9 s on 4 vCPUs (AMD EPYC).", "Our DFT code, r²SCAN DFPT Γ-point phonons, permittivity and Born charges with their ground state (12 atoms, 5×5×5 k-mesh, further k-points of its own for the field's response): 26 s on 16 vCPUs (AMD EPYC).", "Our DFT code, r²SCAN DFPT Γ-point phonons with their ground state (12 atoms, 8×8×8 k-mesh): 53 s on 16 vCPUs (AMD EPYC).", "pydefect, finite-size charge corrections, 18 runs: 2 to 3 s each on 4 vCPUs, summing to 41 s.", "Its runs, timed or not, include those on the perfect crystal, and the semilocal search for the defect's structures."]}}